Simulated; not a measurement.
{"formula": "BaZn2(PO4)2", "space_group": "P2_1/c", "property": "point defect", "of": {"defect": "Zn on Ba's site"}, "method": {"name": "r²SCAN supercell at one k-point, searched from several starting structures in PBEsol, relaxed in VASP, given its energies by single points in our DFT code, corrected for its size, and set against HSE06's band edges", "program": "VASP 6.6.1 for the supercells' structures, with our DFT code for their energies, our DFT code for the band edges and the permittivity, and pydefect 0.10.1 for the correction", "known_error": "This sort of defect wasn't checked systematically, but donors' levels deeper than 0.1 eV were 0.4 eV from measured ones on average, and anion vacancies' 0.6 eV, and localised holes were up to 0.8 eV too deep; formation energies were 0.5 eV off for Schottky and Frenkel pairs, nearly all in halides, and a like calculation of neutral oxygen vacancies was 0.8 eV off. All those tests but the oxygen vacancies' had VASP's energies for the supercells, and not our DFT code's. The cells weren't relaxed again in our DFT code, which would usually change the energies only slightly. A capture's relaxation and emission peak are more sensitive to that."}, "notes": ["Charges from +2 to −2 were calculated, in a supercell of 104 atoms whose images lie 12.4 Å apart. There, at one mean-value k-point, away from Γ, VASP relaxed 19 defect structures with PBEsol, and then, with r²SCAN, the best at each charge that the defect held. A relaxation stops, often at its first step in the second functional, once it is predicted to gain under 4 meV more in the first or 8 meV in the second, and that gain is counted. One that runs out of steps may have up to 50 meV left. The size correction (after Kumagai and Oba) uses a static permittivity of 6.7 to 7.2 by axis.", "The remaining notes are on the crystal's structure and ground state.", "The gap in r²SCAN is typically 20 to 30% too narrow, by our tests."], "caution": "Some of these results are doubtful; see the notes after them.", "values": {"host_band_gap_eV": 6.11, "stable_charges": [1, 0, -2], "transition_levels": [{"charges": "+1/0", "above_valence_band_eV": 1.45, "below_conduction_band_eV": 4.67, "kind": "hole localised at the defect"}, {"charges": "0/-2", "above_valence_band_eV": 4.76, "below_conduction_band_eV": 1.35}], "formation_energy_with_fermi_level_at_valence_band_top_eV": {"+1": 0.0, "0": 1.45, "-1": 6.4, "-2": 10.97}, "formation_energy_with_fermi_level_in_mid_gap_eV": 1.45, "growth_for_these_energies": {"favours_the_defect": "most", "chemical_potentials_from_elements_at_0_K_eV": {"Zn": -2.17, "Ba": -7.05}, "in_equilibrium_with": ["solid Zn₃(PO₄)₂ from the Materials Project"]}, "opposite_growth": {"chemical_potentials_from_elements_at_0_K_eV": {"Zn": -2.17, "Ba": -6.35}, "in_equilibrium_with": ["solid Ba₃(PO₄)₂ from the Materials Project"], "adds_to_formation_energy_eV": 0.7}, "unpaired_electrons": {"+1": 1, "0": 0, "-2": 0}, "capture_of_a_carrier": {"charge_before": -2, "captures": "hole", "zero_phonon_line_eV": 4.58, "relaxation_energy_eV": 1.86, "mean_phonon_energy_meV": null, "huang_rhys_factor": null, "classical_barrier_to_nonradiative_capture_eV": null, "emission_peak_if_radiative_eV": 2.71, "emission_width_at_300_K_eV": 0.8}}, "structure": {"cell": {"a": 8.594, "b": 9.773, "c": 9.141, "beta": 91.41}, "sites": [["Ba", "4e", 0.2466, 0.0843, 0.1041], ["Zn", "4e", 0.085, 0.6814, 0.0586], ["Zn", "4e", 0.4271, 0.0745, 0.7102], ["P", "4e", 0.0578, 0.0888, 0.742], ["P", "4e", 0.4528, 0.7029, 0.0734], ["O", "4e", 0.0058, 0.0513, 0.3076], ["O", "4e", 0.045, 0.6328, 0.6294], ["O", "4e", 0.0521, 0.1921, 0.6159], ["O", "4e", 0.226, 0.0799, 0.8042], ["O", "4e", 0.297, 0.6528, 0.0096], ["O", "4e", 0.4216, 0.1933, 0.5443], ["O", "4e", 0.4446, 0.6462, 0.6237], ["O", "4e", 0.4947, 0.1111, 0.2962]], "relaxed_in": "r²SCAN", "starting_structure": "a measured one from the Crystallography Open Database"}, "ground_state": {"method": "r²SCAN", "program": "our DFT code", "energy_above_hull_meV_per_atom": 0, "magnetic_order": "none"}, "notes_on_the_results": {"notes": ["Aligned by the mean electrostatic potential, HSE06's valence-band top lies 0.90 eV below r²SCAN's, and its conduction-band bottom 0.41 eV above r²SCAN's, whose gap is 4.81 eV with the supercell's settings. Unless it is said below, a deep level stays put while those edges move, so its depth changes by that edge's shift.", "The formation energies and levels are from single points in our DFT code with r²SCAN, at the same k-point, on the structures that VASP relaxed: the perfect cell's and the defect's at charges of +2, +1, 0, −1 and −2, and also as the trapped hole distorts it. The elements' energies are our DFT code's too, as the chemical potentials are. The structures, the spins, the orbitals that decide which states count and the relaxation that follows a capture are VASP's. So are r²SCAN's own gap and band edges above, and the energy by which the perfect crystal traps a carrier, which therefore compares only roughly with the energies here.", "At the level (+1/0) the hole is localised on a pair of O that were 2.50 Å apart. Its energy is taken from the orbital that it empties, in the distorted cell with that orbital filled, since r²SCAN would spread it out, and moves with the valence-band top from r²SCAN to HSE06. The level (0/−2) takes more than one electron at once (negative U), and there the charge −1 lies 0.19 eV higher.", "At a charge of 0, it has 5 O at 1.99 to 2.35 Å, where Ba had 8 O at 2.71 to 3.29 Å (of which 4 O are now 4.21 to 5.02 Å away), and lies 2.1 Å off the site. At a charge of −2, it has 2 O at 2.25 to 2.71 Å and 1 Zn at 2.48 Å, where Ba had 8 O at 2.71 to 3.29 Å (of which 6 O are now 3.12 to 4.44 Å away), and lies 1.3 Å off the site, and 2 O atoms have moved 1.0 to 1.1 Å away from the defect's site. At a charge of +1 the defect has the localised hole. It is shared by two O, which close from 2.50 to 2.30 Å and hold 62% and 25% of its orbital.", "At a charge of −2 the defect can capture a hole from the valence-band top, which frees 4.58 eV. The atoms then rearrange, by 15.1 amu^½ Å in mass-weighted distance, and give 1.86 eV to phonons, so the emission peaks at 2.71 eV. Of that relaxation, 0.36 eV is the correction for the cell's size, mostly for the ions' polarisation beyond it. The motion and its forces are only those within the cell. An atom moves by 1.5 Å or more, so that distance is too long if a like site lies nearer. By the forces that set off that motion, the phonons' mean energy is 40 meV, and so the Huang–Rhys factor is 47. That makes the band 0.64 eV wide at half its height in the cold, and 0.80 eV at 300 K. The two states' parabolas cross 0.99 eV up, which is the classical barrier to capture without light. Any error in HSE06's gap passes into these energies. This capture is at the level (−1/−2), 4.58 eV above the valence-band top and 1.54 eV below the conduction-band bottom. That isn't among the levels above, since the state at a charge of −1 misses being stable by 0.19 eV where it comes nearest. In that state, with one unpaired electron and 68% of the atoms' spin on one Zn, it has 4 O at 2.21 to 3.30 Å, where Ba had 8 O at 2.71 to 3.29 Å (of which 4 O are now 3.09 to 3.45 Å away), and lies 0.7 Å off the site. One pair of parabolas doesn't describe so long a move, so the phonons' energy, the Huang–Rhys factor and the barrier can't be trusted. The hole is taken from its band's edge, though by this method it first traps itself in this crystal, by 0.96 eV, which would lower the zero-phonon line by as much. In our tests in GaN, this method's emission peaks were 0.15 to 0.9 eV too low.", "By this method a hole also traps itself in the perfect crystal, by 0.96 eV, so no more than the rest of its depth binds it to the defect.", "With the Fermi level at the valence-band top, the formation energy is 1.98 eV at a charge of +2. By these runs that charge is never stable, and in a larger cell the defect may not keep it.", "O₂ is taken as no richer than at 1000 K and 1 bar, and all else is at 0 K. With the Fermi level less than 0.63 eV below the conduction-band bottom its energy is below zero, so it would form until it had pushed the Fermi level back.", "At a charge of 0 it has moved so far that it is really an interstitial beside a vacancy. An electron that might trap itself beside it wasn't sought. Only the nearest neighbours are listed, so longer bonds may be left out. HSE06 often makes so wide a gap too narrow, by a few tenths of an eV or, in the widest, by over 2 eV, so levels may lie further from one edge or both than is given, and one just inside the true gap may be missed. The edges' error also passes into the formation energies of charged states, and of those with a shallow or localised carrier."]}, "run_times": {"this_property": ["Our DFT code, r²SCAN single point (52 atoms, 16 k-points): 14 s on 16 vCPUs (AMD EPYC).", "Our DFT code, r²SCAN single point, 7 runs (104 atoms, 1 k-point): from 74 s to 3.9 min (spin-polarised, charged cell) on 4 vCPUs (Intel Xeon), summing to 16 min.", "Our DFT code, HSE06 single point (52 atoms, 8 k-points): 2.9 min on 32 vCPUs (AMD EPYC).", "Our DFT code, r²SCAN single point with band energies (52 atoms, 36 k-points, bands at 4 k-points): 22 s on 16 vCPUs (AMD EPYC).", "Our DFT code, r²SCAN single point with band energies (52 atoms, 36 k-points, bands at 12 k-points): 2.1 min on 4 vCPUs (Intel Xeon).", "Our DFT code, r²SCAN DFPT Γ-point phonons, permittivity and Born charges with their ground state (52 atoms, 16 k-points, further k-points of its own for the field's response): 4.6 min on 16 vCPUs (AMD EPYC).", "pydefect, finite-size charge corrections, 30 runs: 2 to 4 s each on 4 vCPUs (AMD EPYC), summing to 76 s.", "Its runs, timed or not, include those on the perfect crystal, and any on an element, but not those behind its hull of competing phases."]}}